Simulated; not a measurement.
{"formula": "Tl3TiCl6", "space_group": "P2_1/c", "property": "Bader charges", "method": {"name": "r²SCAN+U+rVV10 (U = 1.4 eV on Ti), with Bader's analysis of the density", "program": "our DFT code", "known_error": "In our tests on over 100 crystals, our DFT code's and VASP's mean charges of an element differed by 0.01 e in the median, and by about 0.3 e at most, in perchlorates, where our DFT code's match a calculation with all the electrons."}, "notes": ["A Bader charge is not an oxidation state: in a salt it's usually smaller, and in an alloy it also counts how the atoms share the space.", "Our own script averages the atoms' charges, and gives any maximum of the density on a bond between two like atoms of a non-metal or metalloid to those atoms.", "The values leave out spin–orbit coupling.", "The remaining notes are on the crystal's structure and ground state.", "In our tests on five chlorides and bromides, the gap in r²SCAN with a U was up to 1.5 eV too narrow.", "r²SCAN+U+rVV10 can choose the wrong magnetic order, or give one to a crystal that really has none.", "A U can give moments to a compound with one d electron that really has none, as it does the metal SrVO₃, and VO₂, whose ions really pair."], "caution": "The crystal's structure or ground state is in some doubt; see the notes after the results.", "structure": {"cell": {"a": 6.846, "b": 8.075, "c": 11.793, "beta": 119.5}, "sites": [["Tl", "2a", 0, 0, 0], ["Tl", "4e", 0.1991, 0.0863, 0.7465], ["Ti", "2d", 0.5, 0, 0.5], ["Cl", "4e", 0.1613, 0.1493, 0.4654], ["Cl", "4e", 0.2987, 0.7411, 0.4359], ["Cl", "4e", 0.4044, 0.0567, 0.2739]], "relaxed_in": "r²SCAN+U+rVV10 (U = 1.4 eV on Ti)", "starting_structure": "a calculated one from the Alexandria database"}, "values": {"mean_charges_e": {"Tl": 0.76, "Ti": 1.93, "Cl": -0.7}, "mean_basin_volumes_Å3": {"Tl": 30.5, "Ti": 9.6, "Cl": 30.3}}, "ground_state": {"method": "r²SCAN+U+rVV10", "program": "our DFT code", "energy_above_hull_meV_per_atom": 9, "magnetic_order": "ferromagnetic", "kind_of_order_is_decided_in_this_method": false}, "notes_on_the_results": {"notes": ["The remaining notes are on the crystal's structure and ground state.", "The magnetic order is undecided, since the lowest states are too close to rank with confidence.", "The gap depends on the order: in r²SCAN+U+rVV10 and on the same k-points, another state, with opposed spins and no net moment, has a gap that is 0.08 eV wider."]}, "run_times": {"this_property": ["Our DFT code, r²SCAN+U+rVV10 single point with Bader charges (20 atoms, 72 k-points, spin-polarised): 65 s on 16 vCPUs (Intel Xeon)."]}}